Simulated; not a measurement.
{"formula": "CsBaUCl6", "space_group": "P-31c", "property": "Bader charges", "method": {"name": "r²SCAN+U (U = 1 eV on uranium), with Bader's analysis of the density", "program": "our DFT code", "known_error": "In our tests on over 100 crystals, our DFT code's and VASP's mean charges of an element differed by 0.01 e in the median, and by about 0.3 e at most, in perchlorates, where our DFT code's match a calculation with all the electrons."}, "notes": ["A Bader charge is not an oxidation state: in a salt it's usually smaller, and in an alloy it also counts how the atoms share the space.", "Our own script averages the atoms' charges, and gives any maximum of the density on a bond between two like atoms of a non-metal or metalloid to those atoms.", "The values leave out spin–orbit coupling.", "The remaining notes are on the crystal's structure and ground state.", "The ground state's moments on uranium are the spins alone, without the orbital moments that spin–orbit coupling brings. The real moments on uranium, and their order, may be quite different, or they may vanish.", "In our tests on UO₂, CeO₂ and CeF₃, the gap in r²SCAN+U was about 1 to 3 eV too narrow (against the measured gaps in Chen and Kaltsoyannis, J. Phys. Chem. C 126, 11426, 2022; Lukens et al., Chemical Science, 2023; and Itoh et al., Journal of Luminescence, 2009).", "With spin–orbit coupling a gap in r²SCAN+U is usually too narrow, so it needn't be nearer the real one than the gap without.", "r²SCAN+U can choose the wrong magnetic order, or give one to a crystal that really has none."], "caution": "The crystal's structure or ground state is in some doubt; see the notes after the results.", "structure": {"cell": {"a": 7.853, "c": 13.962}, "sites": [["Cs", "2b", 0, 0, 0], ["Ba", "2c", "1/3", "2/3", 0.25], ["U", "2d", "2/3", "1/3", 0.25], ["Cl", "12i", 0.028, 0.3875, 0.6384]], "relaxed_in": "r²SCAN+U (U = 1 eV on uranium)", "starting_structure": "a calculated one from the Alexandria database"}, "values": {"mean_charges_e": {"Cs": 0.9, "Ba": 1.63, "U": 2.14, "Cl": -0.78}, "mean_basin_volumes_Å3": {"Cs": 40.6, "Ba": 28.4, "U": 22.0, "Cl": 37.9}}, "ground_state": {"method": "r²SCAN+U", "program": "our DFT code", "energy_above_hull_meV_per_atom": 63, "magnetic_order": "ferromagnetic", "kind_of_order_is_decided_in_this_method": false}, "notes_on_the_results": {"notes": ["The basins leave out 15% of the cell, where the density is under 0.001 electrons per bohr³.", "The remaining notes are on the crystal's structure and ground state.", "The magnetic order is undecided, since the lowest states are too close to rank with confidence. The spins lie 7.9 Å or more apart and hardly couple, so they would be paramagnetic at all but the lowest temperatures."]}, "run_times": {"this_property": ["Our DFT code, r²SCAN+U single point with Bader charges (18 atoms, 75 k-points, spin-polarised): 45 s on 16 vCPUs (Intel Xeon)."]}}